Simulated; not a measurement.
{"formula": "Ca2HfO4", "space_group": "Pbam", "property": "surface energy and band edges", "of": {"face": "(0 1 0)", "termination": "O, with Ca at 0.13 Å beneath it as cut"}, "method": {"name": "r²SCAN on a slab, with HSE06 for the band edges that are marked so", "program": "dft", "known_error": "In our tests on ten faces, ionisation energies were on average 0.4 eV off in HSE06 and 0.8 in r²SCAN, and up to 1.1 and 1.7 too low (MgO), and seven faces' affinities 0.3 and 0.4 eV off on average, and up to 0.9 and 1.2; the surface energy is untested."}, "notes": ["The band edges are the crystal's own, and leave out the face's states in the gap.", "The cut breaks 32.2 Ca–O (2.36 to 2.86 Å) bonds per nm², for the two new faces together.", "The slab is bare and stoichiometric. A learned potential (PET-OMat) chose its cut and starting positions, from which r²SCAN relaxed it, with its middle held. A reconstruction may have been missed.", "The values leave out spin–orbit coupling.", "The remaining notes are on the crystal's structure and ground state.", "The gap in r²SCAN is typically 20 to 30% too narrow, by our tests."], "caution": "Some of these results are doubtful; see the notes after them.", "structure": {"cell": {"a": 5.709, "b": 9.847, "c": 3.263}, "sites": [["Ca", "4g", 0.0668, 0.3195, 0], ["Hf", "2b", 0, 0, 0.5], ["O", "4g", 0.2278, 0.0444, 0], ["O", "4h", 0.1378, 0.8065, 0.5]], "relaxed_in": "r²SCAN", "starting_structure": "a calculated one from the Materials Project", "slab": {"atoms": 42, "thickness_A": 29.5, "surface_cell": {"a": 3.26, "b": 5.71, "gamma": 90.0}}}, "values": {"surface_energy_J_per_m2": 1.33, "ionisation_energy_eV": 4.99, "electron_affinity_eV": 0.62, "ionisation_energy_hse06_eV": 5.7, "electron_affinity_hse06_eV": 0.23, "gap_at_face_eV": 3.81, "empty_surface_states_below_conduction_bottom_eV": 0.56, "tensile_surface_stress_averaged_over_directions_N_per_m": -1.1, "outer_atoms_move_out_from_slab_middle_A": {"O": -0.12}}, "ground_state": {"method": "r²SCAN", "program": "dft", "energy_above_hull_meV_per_atom": 3, "magnetic_order": "none"}, "notes_on_the_results": {"notes": ["The lowest of the face's empty states lies only 1.18 eV under the vacuum level, and so may reach well outside the face.", "The remaining notes are on the crystal's structure and ground state.", "Learned potentials relaxed some other structures of this formula and put them higher, and DFT didn't calculate them, so one may still be lower."]}, "run_times": {"this_property": ["The learned potential PET-OMat, first guess at the structure, which DFT may not use (14 atoms): 9 s on 4 vCPUs (Intel Xeon).", "The learned potential PET-OMat, screening and relaxations of candidate slabs, 3 runs (at most 128 atoms): from 48 s (1 face) to 6.4 min (13 faces) on 16 vCPUs, summing to 8.9 min.", "r²SCAN relaxation in a fixed cell (56 atoms, 6 k-points, cell with vacuum, 5 steps): 59 s on 4 vCPUs (AMD EPYC 9R45).", "r²SCAN relaxation in a fixed cell, 5 runs (cell with vacuum): from 14 s (28 atoms, 15 k-points, 5 steps) to 77 s (84 atoms, 6 k-points, 6 steps) on 16 vCPUs (AMD EPYC), summing to 3.2 min.", "r²SCAN single point, 7 runs: from 8 s (14 atoms, 84 k-points) to 71 s (56 atoms, 8 k-points, cell with vacuum) on 4 vCPUs, summing to 4.0 min.", "r²SCAN single point, 5 runs (cell with vacuum): from 17 s (42 atoms, 14 k-points) to 42 s (42 atoms, 28 k-points) on 16 vCPUs (AMD EPYC), summing to 2.7 min.", "r²SCAN single point with band energies, 3 runs (cell with vacuum): from 82 s (70 atoms, 14 k-points, bands at 23 k-points) to 92 s (42 atoms, 28 k-points, bands at 37 k-points) on 16 vCPUs (AMD EPYC), summing to 4.4 min.", "r²SCAN single point with band energies, 2 runs (14 atoms, bands at 1 k-point): 10 s (30 k-points) and 12 s (48 k-points) on 4 vCPUs (AMD EPYC).", "HSE06 single point with band energies (14 atoms, 30 k-points, bands at 2 k-points): 13 s on 16 vCPUs (AMD EPYC).", "HSE06 single point, 3 runs (cell with vacuum): from 3.3 min (28 atoms, 12 k-points) to 72 min (56 atoms, 4 k-points) on 16 vCPUs (AMD EPYC), summing to 1.7 h.", "Together these used 32 vCPU-hours.", "These runs were for 3 cuts of its faces together."]}}